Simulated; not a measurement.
{"material": "amorphous In₈₁Ge₁₀Mg₉ oxide", "family": "amorphous oxide semiconductors", "design": {"base": "In", "second": "Mg", "second_percent": 9, "third": "Ge", "third_percent": 10, "fourth": null, "fourth_percent": 0}, "nominal_atomic_percent": {"Ge": 3.99, "In": 32.34, "Mg": 3.59, "O": 60.08}, "method": "One cell of this glass, which learned potentials quenched from the melt and DFT then relaxed. One cell's values scatter about the glass's. Springs kept the hot anions from pairing. So fast a quench leaves more disorder than a real glass has, and the composition may really crystallise or unmix. VASP then calculated the cells in r²SCAN+rVV10 at one k-point, without spin. A cell counts as relaxed if no force is over 0.15 eV/Å. A learned potential proposes how the ions follow a strain or a field, and directions in which it slides are pinned. That can leave one cell's modulus a fifth too high. The moduli are Voigt's averages, an upper bound. Neighbours are counted within 1.32 times the cation's usual distance to its three nearest anions, and their means are over the cations. The mean bond length averages each kind of bond's median. The formation energy is from the elements' crystals and molecules, whose runs had their own cutoff and k-meshes, with no correction. The electrons' responses are plain r²SCAN's. The spectrum is of independent electrons on a finer mesh, with the empty bands raised by HSE06's shift. Tauc's line is fitted where α is 30,000 to 200,000 per cm, and no gap is given where it ends well below the cells' lowest transitions. The index is at 633 nm, from ε∞ in a finite field, with that spectrum's dispersion.", "check_against_measurements": {"summary": "Against measurements on dense films and bulk glasses of oxides and oxynitrides, this method's mean error, and its root-mean-square error in a change, were: density 1% low and 5% (45 cases); Young's modulus 18% low and 21% (29 cases); index 1% high and 3% (34 cases); dielectric constant κ 3% low and 37% (76 cases); Tauc gap 13% low and 23% (31 cases, and 1 with no value). Over amorphous materials of all sorts, they were 1% high and 2% for 50 bond lengths, and 1% high and 13% for 53 coordination numbers. No formation energy or thermal conductivity was compared.", "properties": {"density": {"bar": "met", "least_change_taken_as_resolved": "12%"}, "Young's modulus": {"bar": "missed, with an error in a change of 21% (23% among films), against a bar of 11% and 64% for predicting no change", "least_change_taken_as_resolved": "26%"}, "refractive index": {"bar": "missed, with an error in a change of 4.1% among films, against a bar of 3.5% and 19% for predicting no change", "least_change_taken_as_resolved": "7%"}, "dielectric constant κ": {"bar": "missed, with an error in a change of 37% (45% among films), against a bar of 15% and 90% for predicting no change", "least_change_taken_as_resolved": "57%"}, "mean bond length": {"bar": "missed, with an error in a change of 2.7% among films, against a bar of 2% and 22% for predicting no change", "least_change_taken_as_resolved": "4%"}, "mean coordination number": {"bar": "missed, with an error in a change of 13% (15% among films), against a bar of 10% and 69% for predicting no change", "least_change_taken_as_resolved": "17%"}}}, "atoms_in_the_cell": {"Ge": 4, "In": 32, "Mg": 3, "O": 59}, "density_g_per_cm3": 6.575, "youngs_modulus_gpa": 121.177, "mean_coordination": 5.59, "mean_bond_length_angstrom": 2.132, "formation_energy_ev_per_atom": -1.875, "bulk_modulus_gpa": 124.128, "shear_modulus_gpa": 45.307, "failures": [], "structure_from_the_learned_potential": {"cubic_cell_side_angstrom": 10.81, "positions_angstrom": {"Ge": [[4.42, 6.746, 4.03], [5.864, 5.065, 7.552], [1.946, 4.203, 10.431], [0.522, 3.37, 2.726]], "In": [[7.193, 6.872, 1.658], [0.518, 5.131, 5.292], [6.167, 10.347, 10.486], [2.971, 2.314, 5.168], [6.868, 7.706, 5.634], [9.336, 2.061, 6.018], [3.186, 1.264, 1.985], [2.076, 7.917, 5.408], [9.964, 5.337, 10.731], [8.848, 5.608, 7.186], [0.823, 7.454, 8.744], [4.976, 4.196, 1.525], [3.747, 2.007, 9.2], [8.82, 1.915, 1.125], [7.025, 3.404, 9.868], [9.974, 7.577, 3.627], [4.333, 6.791, 10.206], [7.76, 7.616, 9.186], [9.677, 9.288, 0.277], [4.465, 9.183, 7.976], [7.656, 9.97, 3.008], [1.434, 10.762, 7.619], [2.174, 6.28, 1.852], [0.952, 3.099, 7.84], [8.812, 0.742, 8.879], [2.478, 9.494, 0.019], [9.51, 9.599, 6.172], [6.305, 2.026, 3.697], [0.545, 10.696, 3.37], [8.182, 4.655, 4.066], [6.333, 1.651, 7.009], [4.3, 10.246, 4.961]], "Mg": [[3.025, 5.351, 7.163], [4.725, 9.15, 2.139], [0.889, 1.408, 0.062]], "O": [[2.076, 4.0, 6.038], [4.593, 2.496, 2.676], [9.722, 9.416, 2.359], [8.141, 9.652, 9.659], [2.668, 3.992, 8.769], [8.819, 6.154, 2.661], [8.122, 0.307, 6.827], [8.731, 7.228, 0.214], [2.976, 8.191, 9.109], [5.114, 3.105, 10.435], [8.023, 1.164, 2.857], [5.891, 5.854, 0.496], [2.087, 2.986, 3.329], [10.209, 3.74, 4.026], [3.866, 5.53, 2.945], [1.603, 10.762, 1.534], [3.809, 6.492, 5.633], [10.759, 1.931, 1.94], [3.668, 8.384, 3.791], [0.373, 3.356, 9.927], [2.643, 0.466, 4.055], [2.524, 2.55, 0.311], [9.781, 6.348, 8.841], [9.405, 6.091, 5.222], [5.212, 3.46, 7.463], [7.574, 2.867, 5.268], [0.67, 4.689, 1.559], [3.424, 7.857, 1.098], [9.967, 0.57, 10.636], [5.575, 9.157, 6.244], [5.738, 8.375, 9.511], [7.873, 2.532, 8.176], [0.648, 8.513, 10.574], [6.127, 7.071, 3.719], [3.307, 5.103, 0.431], [5.648, 10.514, 3.402], [10.334, 0.551, 5.035], [1.183, 5.899, 10.277], [10.575, 1.34, 7.725], [8.252, 7.831, 7.173], [2.883, 9.578, 6.515], [6.748, 3.974, 2.786], [10.139, 3.959, 6.781], [0.383, 8.929, 4.716], [8.566, 3.87, 0.372], [4.974, 1.484, 5.412], [6.654, 8.932, 1.44], [0.069, 9.216, 7.704], [4.303, 10.547, 0.746], [4.59, 6.092, 8.166], [2.558, 1.675, 7.201], [1.367, 6.527, 6.876], [5.175, 0.426, 8.565], [1.143, 6.554, 3.731], [6.781, 5.595, 6.114], [8.331, 8.781, 4.578], [7.225, 5.325, 8.701], [2.175, 0.391, 9.545], [7.319, 1.29, 10.592]]}}, "structure_relaxed_by_dft": {"cubic_cell_side_angstrom": 10.796, "positions_angstrom": {"Ge": [[4.41, 6.727, 4.021], [5.856, 5.046, 7.529], [1.94, 4.199, 10.43], [0.515, 3.358, 2.732]], "In": [[7.185, 6.851, 1.644], [0.522, 5.12, 5.278], [6.161, 10.341, 10.463], [2.975, 2.312, 5.171], [6.857, 7.688, 5.627], [9.324, 2.063, 5.993], [3.191, 1.249, 1.986], [2.07, 7.911, 5.405], [9.945, 5.349, 10.735], [8.847, 5.594, 7.181], [0.821, 7.446, 8.74], [4.955, 4.185, 1.518], [3.748, 2.012, 9.18], [8.806, 1.916, 1.137], [7.016, 3.417, 9.866], [9.958, 7.567, 3.622], [4.331, 6.778, 10.187], [7.742, 7.614, 9.173], [9.663, 9.289, 0.277], [4.459, 9.166, 7.962], [7.65, 9.95, 3.004], [1.434, 10.747, 7.608], [2.161, 6.295, 1.832], [0.946, 3.095, 7.838], [8.809, 0.751, 8.863], [2.48, 9.483, 0.014], [9.498, 9.586, 6.165], [6.294, 2.024, 3.693], [0.55, 10.683, 3.367], [8.15, 4.663, 4.07], [6.329, 1.64, 7.001], [4.294, 10.23, 4.954]], "Mg": [[3.019, 5.349, 7.156], [4.732, 9.132, 2.131], [0.89, 1.409, 0.065]], "O": [[2.084, 3.998, 6.028], [4.578, 2.499, 2.686], [9.714, 9.406, 2.36], [8.126, 9.652, 9.633], [2.657, 4.01, 8.759], [8.816, 6.137, 2.647], [8.106, 0.309, 6.808], [8.725, 7.229, 0.208], [2.966, 8.174, 9.09], [5.099, 3.106, 10.411], [8.012, 1.159, 2.867], [5.896, 5.825, 0.472], [2.076, 2.976, 3.347], [10.173, 3.723, 4.029], [3.847, 5.512, 2.936], [1.599, 10.741, 1.528], [3.818, 6.48, 5.635], [10.746, 1.911, 1.946], [3.655, 8.37, 3.786], [0.371, 3.343, 9.921], [2.634, 0.46, 4.059], [2.525, 2.55, 0.326], [9.786, 6.32, 8.832], [9.397, 6.094, 5.214], [5.189, 3.44, 7.449], [7.552, 2.87, 5.265], [0.669, 4.677, 1.563], [3.437, 7.854, 1.097], [9.953, 0.578, 10.622], [5.569, 9.14, 6.235], [5.726, 8.364, 9.5], [7.863, 2.54, 8.17], [0.648, 8.507, 10.569], [6.121, 7.06, 3.699], [3.31, 5.108, 0.429], [5.639, 10.498, 3.39], [10.318, 0.556, 5.02], [1.183, 5.909, 10.295], [10.563, 1.333, 7.71], [8.239, 7.81, 7.167], [2.879, 9.565, 6.509], [6.741, 3.967, 2.767], [10.131, 3.951, 6.765], [0.379, 8.921, 4.718], [8.57, 3.867, 0.373], [4.965, 1.478, 5.407], [6.658, 8.919, 1.428], [0.067, 9.199, 7.697], [4.303, 10.533, 0.74], [4.59, 6.089, 8.145], [2.562, 1.679, 7.2], [1.36, 6.518, 6.864], [5.17, 0.418, 8.552], [1.14, 6.548, 3.719], [6.772, 5.567, 6.08], [8.317, 8.762, 4.573], [7.217, 5.318, 8.681], [2.175, 0.397, 9.531], [7.302, 1.303, 10.595]]}}, "run_times": ["melt and quench on the learned potential PET-MAD-S 1.6 (with VASP's single points, to correct its pressure), 6 runs (98 to 100 atoms): 2,883 to 6,604 s each on 16 vCPUs (AMD EPYC, Intel Xeon).", "r²SCAN+rVV10 relaxation in VASP, 6 runs (98 to 100 atoms): 1,052 to 3,835 s each on 16 vCPUs (AMD EPYC).", "r²SCAN response to a field in VASP, 4 runs (98 to 100 atoms): 2,833 to 4,568 s each on 16 vCPUs (AMD EPYC, Intel Xeon).", "r²SCAN+rVV10 force constants in VASP, 4 runs (98 to 100 atoms): 1,567 to 1,921 s each on 16 vCPUs (AMD EPYC, Intel Xeon).", "r²SCAN+rVV10 elastic constants in VASP, 6 runs (98 to 100 atoms): 3,026 to 4,306 s each on 16 vCPUs (AMD EPYC).", "HSE06 levels in VASP, 4 runs (98 to 100 atoms): 226 to 394 s each on 16 vCPUs (AMD EPYC, Intel Xeon).", "r²SCAN optical spectrum in VASP, 4 runs (98 to 100 atoms): 1,314 to 2,282 s each on 16 vCPUs (AMD EPYC, Intel Xeon)."]}